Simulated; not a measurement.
{"formula": "Ti6Ta2Mo", "space_group": "P-3", "property": "electric field gradients and quadrupole couplings", "method": {"name": "r²SCAN", "program": "dft", "known_error": "In our tests on 74 crystals, 83 quadrupole couplings of various elements lay typically 10% from the measured ones, and within 25% four times in five, though small ones can be far off."}, "notes": ["The gradients are for atoms at rest. Vzz is the tensor's principal value of largest size. A coupling is the size of eQVzz/h, for the isotope's tabulated quadrupole moment Q (Stone, IAEA, INDC(NDS)-0833, 2021).", "Spin–orbit coupling is left out, which can move the gradients at and beside Ta. In our tests it moved some heavy elements' by next to nothing, and Bi's in Bi₂Se₃ by over half."], "caution": "Some of these results are doubtful; see the notes after them.", "values": {"sites": {"Ti": {"Vzz_1e21_V_per_m2": 2.44, "asymmetry": 0.76, "Vzz_axis": "towards a neighbouring Ta", "isotope": "49Ti", "quadrupole_coupling_size_MHz": 14.6, "highest_NQR_line_MHz": 2.93}, "Ta": {"Vzz_1e21_V_per_m2": -12.0, "asymmetry": 0.0, "isotope": "181Ta", "quadrupole_coupling_size_MHz": 916, "highest_NQR_line_MHz": 196}, "Mo": {"Vzz_1e21_V_per_m2": -3.78, "asymmetry": 0.0, "isotope": "95Mo", "quadrupole_coupling_size_MHz": 2.01, "highest_NQR_line_MHz": 0.604}}}, "structure": {"cell": {"a": 7.937, "c": 2.827}, "sites": [["Ti", "6g", 0.0075, 0.3255, 0.2684], ["Ta", "2d", "1/3", "2/3", 0.7742], ["Mo", "1a", 0, 0, 0]], "relaxed_in": "r²SCAN", "starting_structure": "a calculated one from the Alexandria database"}, "ground_state": {"method": "r²SCAN", "program": "dft", "energy_above_hull_meV_per_atom": 78, "magnetic_order": "none"}, "notes_on_the_results": {"notes": ["At Ta and Mo, a coarser mesh of k-points may change the gradient by up to a quarter, or by 0.04 × 10²¹ V/m² where it is small."]}, "run_times": {"this_property": ["r²SCAN single point with electric field gradients, 2 runs (9 atoms): 13 s (1,408 k-points) and 31 s (2,592 k-points) on 16 vCPUs."]}}